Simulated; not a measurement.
{"formula": "Ag2Cu2O3", "space_group": "I4_1/amd", "property": "electronic permittivity and Born charges", "method": {"name": "HSE06 perturbation theory, with the ions held, on the structure from r²SCAN, in its magnetic order and averaged over that order's domains", "program": "dft", "known_error": "In our tests of HSE06 on 15 magnetic insulators, beside four in which it gave no value or didn't finish, the electronic permittivity was typically 6% from the measured one, and no crystal's mean error was much over 10%, except in two compounds of Eu, whose values were 20 and 51% too high."}, "notes": ["The structure's stability wasn't tested in HSE06.", "The remaining notes are on the crystal's structure and ground state.", "r²SCAN binds monovalent Cu in oxides too weakly against divalent Cu and the metal, by about 0.1 eV for each Cu atom in our test against measurement. So it makes Cu₂O unstable against CuO and Cu, though the real one is stable.", "r²SCAN can choose the wrong magnetic order, or give one to a crystal that really has none."], "caution": "Some of these results are doubtful; see the notes after them.", "structure": {"origin_choice": 2, "cell": {"a": 5.871, "c": 10.718}, "sites": [["Ag", "8c", 0, 0, 0], ["Cu", "8d", 0, 0, 0.5], ["O", "4b", 0, 0.25, 0.375], ["O", "8e", 0, 0.25, 0.1372]], "relaxed_in": "r²SCAN", "starting_structure": "a measured one from the Crystallography Open Database"}, "values": {"electronic_permittivity": null, "refractive_index": null, "principal_refractive_indices": null, "birefringence": null, "reflectance_below_the_gap": null, "electronic_polarisability_Å3_per_formula_unit": null, "electronic_permittivity_tensor": null, "born_charges_e": null}, "ground_state": {"method": "r²SCAN", "program": "dft", "energy_above_hull_meV_per_atom": 8, "magnetic_order": "antiferromagnetic"}, "notes_on_the_results": {"notes": ["The numbers that follow are only as calculated, and are too unsure to count as results. The response to a field didn't converge with the k-points of our usual mesh, and a run on a finer one gave no result.", "Electronic permittivity ε∞, with the ions held: 5.68 in the plane of a and b and 5.90 along c, with a mean of 5.75. Well below the gap and above the vibrations, the mean gives a refractive index of 2.399, and the birefringence is 0.046, with the higher index for a field along c.", "Born charges in e, as means over directions: Ag +0.94 (principal values +0.42, +0.59 and +1.82), Cu +1.91 (principal values +0.90, +2.09 and +2.73), O1 −2.00 (principal values −2.30, −1.86 and −1.86), O2 −1.85.", "Where the gap without exact exchange is narrow or closed, as it is here, HSE06's electronic permittivity can be far off.", "The remaining notes are on the crystal's structure and ground state.", "In its magnetic order, a distortion strains the crystal by up to 1.0% and shifts atoms by up to 0.02 Å, which is averaged out in the structure that is given.", "Without a U, the gap in r²SCAN of a compound with moments on an open d shell can be several times too narrow."]}, "run_times": {"this_property": ["HSE06 single point (28 atoms, 36 k-points, spin-polarised): 2.2 min on 16 vCPUs (AMD EPYC).", "HSE06 DFPT permittivity and Born charges with their ground state (28 atoms, 36 k-points, spin-polarised): 78 min on 32 vCPUs (AMD EPYC).", "PBEsol+U single point, 2 runs (28 atoms, 32 k-points, spin-polarised): 20 to 23 s each on 4 vCPUs (AMD EPYC).", "PBEsol+U single point (28 atoms, 128 k-points, spin-polarised): 28 s on 16 vCPUs (AMD EPYC).", "PBEsol+U search for the lowest filling of the orbitals (28 atoms, 8 k-points, spin-polarised, light settings): 29 s on 4 vCPUs (AMD EPYC).", "PBEsol+U single point with band energies, 2 runs (28 atoms, 128 k-points, spin-polarised): 36 s (bands at 15 k-points) and 62 s (bands at 76 k-points) on 16 vCPUs (AMD EPYC).", "HSE06 DFPT permittivity and Born charges with their ground state, out of memory (28 atoms, 108 k-points, spin-polarised): 2.5 h on 32 vCPUs (AMD EPYC).", "Together these used 122 vCPU-hours."]}}